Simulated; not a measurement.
{"formula": "ZnS", "space_group": "P6_3mc", "property": "point defect", "of": {"defect": "Li on Zn's site", "site": ["Zn", "2b", "1/3", "2/3", 0.2499]}, "method": {"name": "r²SCAN supercell at one k-point, searched from several starting structures in PBEsol, corrected for its size, and set against HSE06's band edges", "program": "VASP 6.6.1, with our DFT code for the band edges and the permittivity, and pydefect 0.10.1 for the correction", "known_error": "Twenty-four acceptors' levels were 0.26 eV from measured ones on average, and mostly too deep, and localised holes were up to 0.8 eV too deep; formation energies were 0.5 eV off for Schottky and Frenkel pairs, nearly all in halides, and a like calculation of neutral oxygen vacancies was 0.8 eV off."}, "notes": ["Only the nearest neighbours are listed, so longer bonds may be left out. An element's sites are numbered in the order in which the structure lists them. HSE06 often makes so wide a gap too narrow, by a few tenths of an eV or, in the widest, by over 2 eV, so levels may lie further from one edge or both than is given, and one just inside the true gap may be missed. The edges' error also passes into the formation energies of charged states, and of those with a shallow or localised carrier.", "The remaining notes are on the crystal's structure and ground state.", "The gap in r²SCAN is typically 20 to 30% too narrow, by our tests."], "caution": "Some of these results are doubtful; see the notes after them.", "structure": {"cell": {"a": 3.809, "c": 12.466}, "sites": [["Zn", "2a", 0, 0, 0], ["Zn", "2b", "1/3", "2/3", 0.2499], ["S", "2a", 0, 0, 0.1871], ["S", "2b", "1/3", "2/3", 0.4375]], "relaxed_in": "r²SCAN", "starting_structure": "a measured one from the Crystallography Open Database"}, "values": {"host_band_gap_eV": 3.4, "stable_charges": [0, -1], "further_charges_may_be_stable": true, "transition_levels": [{"charges": "0/-1", "above_valence_band_eV": null, "below_conduction_band_eV": null}], "formation_energy_with_fermi_level_at_valence_band_top_eV": {"+1": 1.45, "0": null, "-1": 1.53}, "formation_energy_with_fermi_level_in_mid_gap_eV": -0.17, "growth_for_these_energies": {"favours_the_defect": "most", "chemical_potentials_from_elements_at_0_K_eV": {"Li": -2.27, "Zn": -1.96}, "in_equilibrium_with": ["elemental S", "solid Li₂S from the Materials Project"]}, "unpaired_electrons": {"0": 1, "-1": 0}}, "ground_state": {"method": "r²SCAN", "program": "our DFT code", "energy_above_hull_meV_per_atom": 0, "magnetic_order": "none"}, "notes_on_the_results": {"notes": ["Charges from +1 to −1 were calculated, in a supercell of 56 atoms whose images lie 10.1 Å apart. There, at one mean-value k-point, away from Γ, VASP relaxed 19 defect structures with PBEsol, and then, with r²SCAN, the best at each charge that the defect held. A relaxation stops, often at its first step in the second functional, once it is predicted to gain under 4 meV more in the first or 8 meV in the second, and that gain is counted. One that runs out of steps may have up to 50 meV left. The size correction (after Kumagai and Oba) uses a static permittivity of 8.4 to 8.6 by axis. Each of two sites of Zn had its own search through the charges. The numbers here are for the site Zn2, on which the defect costs least in r²SCAN, to within 0.05 eV, at a charge of 0.", "Aligned by the mean electrostatic potential, HSE06's valence-band top lies 0.46 eV below r²SCAN's, and its conduction-band bottom 0.20 eV above r²SCAN's, whose gap is 2.74 eV with the supercell's settings. Unless it is said below, a deep level stays put while those edges move, so its depth changes by that edge's shift.", "With r²SCAN, VASP also ran the states that are stable or nearly so in a larger supercell, of 112 atoms whose images lie 13.2 Å apart, but at a charge of 0, a carrier that was held in the first cell didn't stay localised there. So they all keep the first cell's energies, of which that state's is less sure than usual.", "It isn't known whether the defect can turn positive.", "At a charge of −1, it has 4 S at 2.37 Å, where Zn had 4 S at 2.34 Å. At a charge of 0 the defect has the localised hole. 20% of its orbital is on one S, with 29% in all on four more S nearby. The first S's 3 bonds to Zn, of 2.29 Å, lengthen by between 0.01 and 0.04 Å, and its bond to Li, of 2.37 Å, lengthens by 0.22 Å.", "At a charge of +1 it or the atoms near it can rearrange, but the best such structure that was found misses being stable by 0.35 eV where it comes nearest: it has 4 S at 2.24 to 2.36 Å, where Zn had 4 S at 2.34 Å, and lies 0.5 Å off the site, and 2 S atoms have moved 0.9 Å off their sites.", "The following capture's numbers are only for information, and aren't settled, since the energy of one of its two charges isn't. At a charge of 0 the defect can capture an electron from the conduction-band bottom, which frees 2.97 eV. The atoms then move, by 1.5 amu^½ Å in mass-weighted distance, and give 0.27 eV to phonons, so the emission peaks at 2.70 eV. Of that relaxation, 0.13 eV is the correction for the cell's size, mostly for the ions' polarisation beyond it. The motion and its forces are only those within the cell. By the forces that set off that motion, the phonons' mean energy is 34 meV, and so the Huang–Rhys factor is 7.9. That makes the band 0.23 eV wide at half its height in the cold, and 0.30 eV at 300 K. The two states' parabolas cross 6.7 eV up, which is the classical barrier to capture without light. Any error in HSE06's gap passes into these energies.", "The levels on the other site are only for information, and are from r²SCAN's energies, counted from HSE06's valence-band top. On Zn1 it costs 0.01 eV more in mid-gap, and has (0/−1) at 0.42 eV.", "At a charge of 0 the hole was trapped only in the first supercell, so it may be shallow, and that charge's energy and levels aren't settled.", "These numbers aren't settled, and are only for information. With the Fermi level at the valence-band top, the formation energy came out at 1.10 eV at a charge of 0. A localised carrier's energy is from an orbital of the distorted cell without it, and moves with its band edge from r²SCAN to HSE06. Counted from the valence-band top, the runs put the level (0/−1) at 0.43 eV.", "With the Fermi level less than 1.87 eV below the conduction-band bottom its energy is below zero, so it would form until it had pushed the Fermi level back.", "Another form of this crystal is 1 meV per atom lower, so this one may be unstable to a distortion that this supercell can't hold."]}, "run_times": {"this_property": ["Our DFT code, r²SCAN single point (8 atoms, 72 k-points): 7 s on 4 vCPUs (AMD EPYC).", "Our DFT code, HSE06 single point (8 atoms, 72 k-points): 16 s on 16 vCPUs (AMD EPYC).", "Our DFT code, r²SCAN single point with band energies (8 atoms, 192 k-points, bands at 4 k-points): 6 s on 4 vCPUs (AMD EPYC).", "Our DFT code, r²SCAN DFPT Γ-point phonons, permittivity and Born charges with their ground state (8 atoms, 147 k-points, further k-points of its own for the field's response): 23 s on 16 vCPUs (AMD EPYC).", "pydefect, finite-size charge corrections, 28 runs: 2 to 4 s each on 4 vCPUs (AMD EPYC), summing to 70 s.", "Its runs, timed or not, include those on the perfect crystal, and any on an element, but not those behind its hull of competing phases."]}}